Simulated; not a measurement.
{"material": "amorphous SiSnO₄ on Ga₂AsSb", "family": "amorphous insulators on silicon, germanium and other cubic channels", "design": {"channel": "Ga2AsSb", "host": "Sn", "guest": "Si", "share": 0.5, "nitrogen": 0}, "what": "one periodic stack of amorphous SiSnO₄ and Ga₂AsSb(001), with two interfaces", "formula": "Ga48Sn26As20O116Sb20Si26", "method": "A stack is periodic, with two abrupt interfaces on Ga₂AsSb(001), and has no native oxide, interlayer, hydrogen or fixed charge. Both of the channel's faces end in Ga. The insulator has just enough extra anions to take the electrons of the faces' cut bonds. The channel is an unstrained, ordered cell of eight atoms, and not a random alloy. The insulator was melted and quenched between the faces by the learned potential PET-MAD, with every mass set to 25 u, under restraints that keep the channel whole, its back bonds free of anions, the anions apart and the film unpolarised. Then r²SCAN relaxed it for up to about eight steps at one k-point, with the channel's inner planes held, and lined up the two sides by the potentials at their atoms. The insulator's edges are medians over 6 cells of the glass alone, which PET-MAD quenched and r²SCAN relaxed. They are from PBE0 with 1/ε∞ of exact exchange, in one snapshot of PET-MAD's zero-point and 300 K vibrations. The channel's edges are HSE06's at r²SCAN's lattice, with the valence edge raised as spin–orbit coupling raises r²SCAN's. The code is our DFT code, but for the channel's lattice and spin–orbit shift and the glass's ε∞, which are VASP's.", "check_against_measurements": {"summary": "This method failed its check, against internal photoemission from one group on 12 channels and photoemission from seven groups on silicon. Between channels, a change in the insulator's conduction edge over the channel's valence edge was 0.68 eV off (root mean square), where 0.5 was allowed and predicting no change gives 0.70. A change of insulator was 0.69 eV off for electrons, against 0.64, and 0.87 for holes, against 0.92. Without silica, both were about twice as far off as predicting no change. Against internal photoemission, the conduction edges of insulators other than silica lay 0.5 eV too low on silicon, on average, and 0.5 eV too high on germanium. Barriers for holes were 0.7 eV too high on average, and Al₂O₃'s and HfO₂'s on silicon 0.9 to 2.3 eV too high. Nine of the alloy channels weren't compared, SiGe among them. The channel's gap, which the barrier for electrons subtracts, is unchecked, as are the density, the permittivity and the bonds.", "properties": {}}, "caveats": ["The potential feels no long-range field, and it sets where the ions near the interface end up, and so the interface's dipole. Melting eight pairs again in r²SCAN moved their mean barriers by up to 0.7 eV, and the standard errors leave that out.", "A stack has a gap if r²SCAN gives it over 0.3 eV at its one k-point. The others are averaged in, and the mean is unsound if they are the majority.", "By our own rule, a cell is partly crystallised if its cations' strongest Bragg peak is over half a perfect crystal's. Glassy ones have 0.15 to 0.4 of it, and some lie between.", "The hybrid's gaps of these glasses can miss those of real films by about 2 eV either way. Silica's is 9.9 eV against a measured 8.9 (Afanas'ev and Stesmans, 2000)."], "this_stack": {"electron_barrier_ev": null, "hole_barrier_ev": null, "r2scan_gap_at_one_k_point_ev": 0.281}, "mean_of_all_stacks": {"electron_barrier_ev": null, "hole_barrier_ev": null, "percent_with_a_gap": 10.0}, "partly_crystallised": false, "strongest_bragg_peak_of_the_cations": 0.137, "mean_atom_of_the_channel_faces": {"bonds_to_insulator_anions": 2.188, "bonds_to_insulator_cations": 0.0, "bonds_along_the_face": 0.0, "share_with_under_four_bonds": 0.0}, "largest_force_left_ev_angstrom": 0.133, "quench_ps": 14.4, "structure_from_learned_potential": {"lattice_angstrom": [[11.814, 0.0, 0.0], [0.0, 11.814, 0.0], [0.0, 0.0, 34.611]], "sites_fractional": [["Ga", 0.0174, 0.9753, 0.4421], ["Ga", 0.2271, 0.2895, 0.42], ["Ga", 0.0067, 0.5215, 0.4221], ["Ga", 0.2424, 0.7242, 0.4195], ["Ga", 0.4904, 0.0376, 0.4234], ["Ga", 0.7145, 0.2142, 0.4278], ["Ga", 0.5694, 0.4925, 0.4315], ["Ga", 0.7274, 0.6755, 0.4465], ["As", 0.1076, 0.3928, 0.3775], ["Sb", 0.3677, 0.1627, 0.3777], ["As", 0.1288, 0.8739, 0.3868], ["Sb", 0.3942, 0.6029, 0.3836], ["As", 0.6433, 0.3689, 0.38], ["Sb", 0.8851, 0.1082, 0.3918], ["As", 0.6104, 0.8828, 0.389], ["Sb", 0.863, 0.6491, 0.3852], ["Ga", 0.9999, 0.2403, 0.3433], ["Ga", 0.2447, 0.0067, 0.3429], ["Ga", 0.0132, 0.7578, 0.342], ["Ga", 0.2436, 0.506, 0.3402], ["Ga", 0.5219, 0.2596, 0.3383], ["Ga", 0.7363, 0.9961, 0.3466], ["Ga", 0.5107, 0.7553, 0.3442], ["Ga", 0.7481, 0.507, 0.3411], ["As", 0.125, 0.125, 0.2987], ["Sb", 0.375, 0.375, 0.2987], ["As", 0.125, 0.625, 0.2987], ["Sb", 0.375, 0.875, 0.2987], ["As", 0.625, 0.125, 0.2987], ["Sb", 0.875, 0.375, 0.2987], ["As", 0.625, 0.625, 0.2987], ["Sb", 0.875, 0.875, 0.2987], ["Ga", 0.0087, 0.0, 0.256], ["Ga", 0.2413, 0.25, 0.256], ["Ga", 0.0087, 0.5, 0.256], ["Ga", 0.2413, 0.75, 0.256], ["Ga", 0.5087, 0.0, 0.256], ["Ga", 0.7413, 0.25, 0.256], ["Ga", 0.5087, 0.5, 0.256], ["Ga", 0.7413, 0.75, 0.256], ["As", 0.125, 0.375, 0.2133], ["Sb", 0.375, 0.125, 0.2133], ["As", 0.125, 0.875, 0.2133], ["Sb", 0.375, 0.625, 0.2133], ["As", 0.625, 0.375, 0.2133], ["Sb", 0.875, 0.125, 0.2133], ["As", 0.625, 0.875, 0.2133], ["Sb", 0.875, 0.625, 0.2133], ["Ga", 0.0087, 0.25, 0.1707], ["Ga", 0.2413, 0.0, 0.1707], ["Ga", 0.0087, 0.75, 0.1707], ["Ga", 0.2413, 0.5, 0.1707], ["Ga", 0.5087, 0.25, 0.1707], ["Ga", 0.7413, 0.0, 0.1707], ["Ga", 0.5087, 0.75, 0.1707], ["Ga", 0.7413, 0.5, 0.1707], ["As", 0.125, 0.125, 0.128], ["Sb", 0.375, 0.375, 0.128], ["As", 0.125, 0.625, 0.128], ["Sb", 0.375, 0.875, 0.128], ["As", 0.625, 0.125, 0.128], ["Sb", 0.875, 0.375, 0.128], ["As", 0.625, 0.625, 0.128], ["Sb", 0.875, 0.875, 0.128], ["Ga", 0.0038, 0.011, 0.0842], ["Ga", 0.2433, 0.2454, 0.0859], ["Ga", 0.0145, 0.4994, 0.0846], ["Ga", 0.2352, 0.7564, 0.0832], ["Ga", 0.5108, 0.0016, 0.0854], ["Ga", 0.7371, 0.2561, 0.0844], ["Ga", 0.508, 0.5077, 0.0845], ["Ga", 0.747, 0.745, 0.0849], ["As", 0.1368, 0.3753, 0.044], ["Sb", 0.3796, 0.129, 0.0426], ["As", 0.1327, 0.9019, 0.0443], ["Sb", 0.3755, 0.6326, 0.041], ["As", 0.6362, 0.3958, 0.042], ["Sb", 0.8782, 0.1471, 0.0413], ["As", 0.6343, 0.8793, 0.0464], ["Sb", 0.898, 0.6376, 0.0417], ["Ga", 0.0351, 0.2498, 0.9979], ["Ga", 0.2342, 0.033, 0.9941], ["Ga", 0.0277, 0.7836, 0.9994], ["Ga", 0.2756, 0.4748, 0.0013], ["Ga", 0.4929, 0.2876, 0.0075], ["Ga", 0.7597, 0.9974, 0.0052], ["Ga", 0.4934, 0.7884, 0.005], ["Ga", 0.7555, 0.5316, 0.998], ["O", 0.7729, 0.8923, 0.6201], ["O", 0.6933, 0.8659, 0.8234], ["Sn", 0.1417, 0.4077, 0.9194], ["Si", 0.2348, 0.074, 0.4666], ["O", 0.7905, 0.7344, 0.4882], ["O", 0.3082, 0.7089, 0.4718], ["O", 0.6603, 0.61, 0.9115], ["O", 0.8475, 0.8706, 0.5444], ["O", 0.076, 0.5449, 0.8132], ["O", 0.9323, 0.3791, 0.8157], ["Sn", 0.2723, 0.6447, 0.6171], ["O", 0.5661, 0.6543, 0.4497], ["Si", 0.2628, 0.5094, 0.6958], ["O", 0.1327, 0.5138, 0.6795], ["Sn", 0.0007, 0.651, 0.8521], ["O", 0.1338, 0.5492, 0.5254], ["Si", 0.1332, 0.4566, 0.5604], ["Si", 0.4758, 0.4262, 0.5123], ["O", 0.259, 0.159, 0.5039], ["O", 0.597, 0.1299, 0.4429], ["O", 0.1659, 0.1578, 0.4367], ["O", 0.526, 0.0631, 0.8341], ["O", 0.5975, 0.1944, 0.7637], ["O", 0.9318, 0.7434, 0.8114], ["O", 0.2373, 0.2606, 0.9233], ["O", 0.2695, 0.5737, 0.7373], ["O", 0.215, 0.5049, 0.5942], ["O", 0.7595, 0.2562, 0.9483], ["Sn", 0.5937, 0.3886, 0.8542], ["O", 0.116, 0.7676, 0.872], ["O", 0.7173, 0.7913, 0.6968], ["Si", 0.6199, 0.7103, 0.6774], ["O", 0.287, 0.9683, 0.8657], ["O", 0.5308, 0.4098, 0.7568], ["O", 0.0244, 0.3099, 0.6719], ["O", 0.0694, 0.0758, 0.8983], ["Sn", 0.9829, 0.2628, 0.7311], ["Si", 0.3452, 0.2529, 0.7114], ["O", 0.0048, 0.331, 0.951], ["O", 0.5588, 0.1468, 0.6201], ["O", 0.9165, 0.4955, 0.6532], ["O", 0.2939, 0.6278, 0.842], ["O", 0.6358, 0.6989, 0.6308], ["Sn", 0.0988, 0.3598, 0.8226], ["Sn", 0.2393, 0.5496, 0.4829], ["O", 0.9475, 0.9683, 0.6916], ["O", 0.7742, 0.4239, 0.8862], ["Sn", 0.9016, 0.5401, 0.5983], ["O", 0.4961, 0.7592, 0.687], ["O", 0.2867, 0.8502, 0.7238], ["O", 0.3123, 0.4406, 0.8902], ["O", 0.2123, 0.773, 0.7926], ["O", 0.3932, 0.3263, 0.527], ["O", 0.712, 0.3283, 0.8217], ["O", 0.5315, 0.2213, 0.9602], ["O", 0.0755, 0.8871, 0.7478], ["Sn", 0.4694, 0.7119, 0.494], ["O", 0.4763, 0.8791, 0.5014], ["O", 0.9677, 0.4351, 0.7261], ["Sn", 0.2071, 0.1522, 0.7734], ["Si", 0.8144, 0.3685, 0.7945], ["O", 0.1392, 0.9791, 0.4749], ["Sn", 0.1515, 0.6954, 0.9274], ["Si", 0.505, 0.2874, 0.7773], ["O", 0.4476, 0.9999, 0.6665], ["O", 0.39, 0.7259, 0.5903], ["O", 0.3078, 0.764, 0.9091], ["Si", 0.207, 0.8788, 0.7601], ["O", 0.2474, 0.3708, 0.4711], ["O", 0.9426, 0.4535, 0.4635], ["O", 0.0067, 0.4314, 0.576], ["O", 0.8849, 0.9513, 0.909], ["Si", 0.9801, 0.9808, 0.7366], ["O", 0.6755, 0.0532, 0.9659], ["Si", 0.6469, 0.7071, 0.9448], ["Si", 0.9457, 0.0481, 0.8819], ["O", 0.7283, 0.5133, 0.4503], ["O", 0.6915, 0.9326, 0.4972], ["O", 0.7459, 0.4938, 0.5908], ["O", 0.3343, 0.582, 0.6648], ["O", 0.1175, 0.3021, 0.7674], ["O", 0.5152, 0.4025, 0.4691], ["Sn", 0.4406, 0.8965, 0.7103], ["O", 0.6229, 0.1496, 0.8973], ["O", 0.6542, 0.6461, 0.987], ["Sn", 0.2797, 0.8079, 0.8505], ["O", 0.198, 0.5171, 0.958], ["O", 0.3848, 0.3751, 0.9791], ["O", 0.7925, 0.4493, 0.5204], ["Si", 0.0205, 0.7753, 0.6144], ["O", 0.507, 0.962, 0.9021], ["Sn", 0.7146, 0.1929, 0.7242], ["O", 0.0438, 0.3463, 0.8779], ["Sn", 0.6578, 0.1304, 0.5751], ["O", 0.9586, 0.746, 0.6554], ["O", 0.179, 0.3362, 0.5435], ["O", 0.0873, 0.5644, 0.8972], ["Sn", 0.8439, 0.8582, 0.6696], ["Si", 0.8543, 0.9364, 0.5849], ["O", 0.9021, 0.9196, 0.4699], ["Si", 0.8709, 0.8564, 0.9417], ["Si", 0.5255, 0.1133, 0.6638], ["Si", 0.3506, 0.4998, 0.8496], ["O", 0.8712, 0.1634, 0.8819], ["O", 0.4857, 0.2949, 0.8231], ["O", 0.396, 0.5445, 0.5098], ["O", 0.2486, 0.992, 0.7824], ["Si", 0.5779, 0.9472, 0.5231], ["O", 0.4025, 0.1638, 0.8895], ["O", 0.815, 0.0687, 0.5798], ["O", 0.5766, 0.6784, 0.5359], ["O", 0.5643, 0.0829, 0.5313], ["O", 0.9677, 0.6834, 0.5837], ["O", 0.8638, 0.9582, 0.7602], ["O", 0.1143, 0.1257, 0.9884], ["O", 0.3799, 0.2492, 0.7588], ["Si", 0.5143, 0.0815, 0.8796], ["O", 0.7727, 0.4814, 0.7712], ["O", 0.8749, 0.9052, 0.9859], ["O", 0.6314, 0.586, 0.6955], ["O", 0.7496, 0.7949, 0.9364], ["O", 0.4314, 0.8056, 0.8259], ["O", 0.2745, 0.021, 0.9415], ["O", 0.9811, 0.7709, 0.945], ["O", 0.3069, 0.38, 0.6995], ["O", 0.3539, 0.0237, 0.4511], ["Sn", 0.2283, 0.1097, 0.889], ["O", 0.5286, 0.9456, 0.7541], ["Si", 0.7843, 0.5475, 0.9081], ["Si", 0.813, 0.4247, 0.4745], ["O", 0.8645, 0.6298, 0.8832], ["Si", 0.6544, 0.1698, 0.943], ["O", 0.6421, 0.0888, 0.6877], ["O", 0.8279, 0.5116, 0.9511], ["Si", 0.0133, 0.4482, 0.6824], ["O", 0.4512, 0.2158, 0.6845], ["O", 0.1405, 0.6018, 0.4392], ["O", 0.8661, 0.176, 0.6973], ["O", 0.242, 0.1639, 0.7157], ["O", 0.1889, 0.2017, 0.8311], ["O", 0.9829, 0.9048, 0.6013], ["O", 0.5254, 0.7719, 0.9503], ["O", 0.7742, 0.2976, 0.4666], ["O", 0.7126, 0.2838, 0.5669], ["O", 0.7107, 0.3399, 0.6946], ["Sn", 0.2196, 0.5972, 0.7893], ["Sn", 0.8515, 0.8863, 0.8114], ["O", 0.0387, 0.1041, 0.7482], ["O", 0.2698, 0.4388, 0.8148], ["O", 0.946, 0.9959, 0.8386], ["O", 0.5918, 0.9039, 0.5685], ["Si", 0.705, 0.4142, 0.5545], ["Si", 0.2686, 0.2912, 0.512], ["Sn", 0.3898, 0.8947, 0.934], ["Sn", 0.8792, 0.3044, 0.9106], ["Sn", 0.8597, 0.2696, 0.6453], ["Si", 0.8121, 0.8657, 0.499], ["O", 0.1699, 0.7373, 0.9811], ["O", 0.3879, 0.8972, 0.9911], ["O", 0.1556, 0.7612, 0.6181], ["O", 0.8334, 0.2598, 0.764], ["Sn", 0.553, 0.7499, 0.5859], ["O", 0.5476, 0.3803, 0.9076], ["Sn", 0.4052, 0.3109, 0.9233], ["O", 0.5745, 0.4433, 0.5435], ["Sn", 0.6648, 0.4641, 0.7289], ["Sn", 0.5414, 0.9161, 0.8092], ["O", 0.4838, 0.515, 0.8433]]}, "structure_after_r2scan": {"lattice_angstrom": [[11.814, 0.0, 0.0], [0.0, 11.814, 0.0], [0.0, 0.0, 34.611]], "sites_fractional": [["Ga", 0.0141, 0.9581, 0.4413], ["Ga", 0.2315, 0.2728, 0.4202], ["Ga", 0.0103, 0.5037, 0.4228], ["Ga", 0.2425, 0.7114, 0.422], ["Ga", 0.4898, 0.0219, 0.4255], ["Ga", 0.7157, 0.1979, 0.4269], ["Ga", 0.5768, 0.4753, 0.432], ["Ga", 0.7415, 0.6447, 0.4531], ["As", 0.1124, 0.3799, 0.3775], ["Sb", 0.3727, 0.153, 0.3769], ["As", 0.129, 0.8619, 0.388], ["Sb", 0.3949, 0.5958, 0.3851], ["As", 0.6501, 0.3616, 0.3798], ["Sb", 0.8861, 0.0976, 0.3916], ["As", 0.6064, 0.8799, 0.3864], ["Sb", 0.8645, 0.639, 0.388], ["Ga", 0.9964, 0.2348, 0.343], ["Ga", 0.2415, 0.0001, 0.3434], ["Ga", 0.0103, 0.7523, 0.3425], ["Ga", 0.2428, 0.5029, 0.3407], ["Ga", 0.5224, 0.2582, 0.3384], ["Ga", 0.7373, 0.994, 0.3454], ["Ga", 0.507, 0.7477, 0.3434], ["Ga", 0.7487, 0.5057, 0.3412], ["As", 0.125, 0.125, 0.2987], ["Sb", 0.375, 0.375, 0.2987], ["As", 0.125, 0.625, 0.2987], ["Sb", 0.375, 0.875, 0.2987], ["As", 0.625, 0.125, 0.2987], ["Sb", 0.875, 0.375, 0.2987], ["As", 0.625, 0.625, 0.2987], ["Sb", 0.875, 0.875, 0.2987], ["Ga", 0.0087, 0.0, 0.256], ["Ga", 0.2413, 0.25, 0.256], ["Ga", 0.0087, 0.5, 0.256], ["Ga", 0.2413, 0.75, 0.256], ["Ga", 0.5087, 0.0, 0.256], ["Ga", 0.7413, 0.25, 0.256], ["Ga", 0.5087, 0.5, 0.256], ["Ga", 0.7413, 0.75, 0.256], ["As", 0.125, 0.375, 0.2133], ["Sb", 0.375, 0.125, 0.2133], ["As", 0.125, 0.875, 0.2133], ["Sb", 0.375, 0.625, 0.2133], ["As", 0.625, 0.375, 0.2133], ["Sb", 0.875, 0.125, 0.2133], ["As", 0.625, 0.875, 0.2133], ["Sb", 0.875, 0.625, 0.2133], ["Ga", 0.0087, 0.25, 0.1707], ["Ga", 0.2413, 0.0, 0.1707], ["Ga", 0.0087, 0.75, 0.1707], ["Ga", 0.2413, 0.5, 0.1707], ["Ga", 0.5087, 0.25, 0.1707], ["Ga", 0.7413, 0.0, 0.1707], ["Ga", 0.5087, 0.75, 0.1707], ["Ga", 0.7413, 0.5, 0.1707], ["As", 0.125, 0.125, 0.128], ["Sb", 0.375, 0.375, 0.128], ["As", 0.125, 0.625, 0.128], ["Sb", 0.375, 0.875, 0.128], ["As", 0.625, 0.125, 0.128], ["Sb", 0.875, 0.375, 0.128], ["As", 0.625, 0.625, 0.128], ["Sb", 0.875, 0.875, 0.128], ["Ga", 0.0039, 0.0092, 0.085], ["Ga", 0.2442, 0.2434, 0.0864], ["Ga", 0.0145, 0.4981, 0.0847], ["Ga", 0.2359, 0.7523, 0.0836], ["Ga", 0.5117, 0.9998, 0.0858], ["Ga", 0.7378, 0.2524, 0.0847], ["Ga", 0.5091, 0.5039, 0.0846], ["Ga", 0.7502, 0.7394, 0.085], ["As", 0.1321, 0.3685, 0.044], ["Sb", 0.3718, 0.1183, 0.0428], ["As", 0.1265, 0.893, 0.0444], ["Sb", 0.3704, 0.6219, 0.0411], ["As", 0.63, 0.3836, 0.041], ["Sb", 0.8723, 0.1361, 0.0408], ["As", 0.6329, 0.8717, 0.0471], ["Sb", 0.8932, 0.6263, 0.0393], ["Ga", 0.0305, 0.2373, 0.9999], ["Ga", 0.2258, 0.019, 0.9952], ["Ga", 0.0163, 0.7763, 0.9995], ["Ga", 0.2676, 0.4656, 0.0008], ["Ga", 0.4813, 0.2763, 0.0079], ["Ga", 0.7554, 0.9845, 0.0046], ["Ga", 0.4889, 0.779, 0.0086], ["Ga", 0.7514, 0.5083, 0.9977], ["O", 0.771, 0.8343, 0.6201], ["O", 0.6798, 0.8391, 0.824], ["Sn", 0.1275, 0.3895, 0.9195], ["Si", 0.2335, 0.0543, 0.4657], ["O", 0.8129, 0.708, 0.4926], ["O", 0.3137, 0.6862, 0.4739], ["O", 0.6424, 0.5943, 0.9121], ["O", 0.8536, 0.8621, 0.5451], ["O", 0.0539, 0.5269, 0.8136], ["O", 0.9164, 0.345, 0.8126], ["Sn", 0.2747, 0.6209, 0.6184], ["O", 0.5789, 0.6342, 0.4525], ["Si", 0.2491, 0.4932, 0.6985], ["O", 0.1208, 0.4954, 0.6807], ["Sn", 0.9859, 0.6327, 0.8542], ["O", 0.1469, 0.5291, 0.5277], ["Si", 0.1435, 0.4338, 0.5616], ["Si", 0.4816, 0.398, 0.5098], ["O", 0.2595, 0.1374, 0.5031], ["O", 0.5944, 0.1193, 0.4426], ["O", 0.1695, 0.1398, 0.4353], ["O", 0.5147, 0.0383, 0.8344], ["O", 0.5778, 0.1735, 0.7598], ["O", 0.9257, 0.7383, 0.8158], ["O", 0.2206, 0.2392, 0.9235], ["O", 0.2504, 0.5571, 0.7399], ["O", 0.2225, 0.4779, 0.5968], ["O", 0.728, 0.2465, 0.952], ["Sn", 0.5766, 0.357, 0.8542], ["O", 0.1055, 0.7466, 0.873], ["O", 0.72, 0.7403, 0.6983], ["Si", 0.6067, 0.6825, 0.6794], ["O", 0.2632, 0.9526, 0.8606], ["O", 0.5037, 0.3879, 0.762], ["O", 0.0351, 0.2833, 0.6751], ["O", 0.0531, 0.0548, 0.8978], ["Sn", 0.9637, 0.2423, 0.7318], ["Si", 0.3262, 0.2343, 0.7117], ["O", 0.9932, 0.3195, 0.9527], ["O", 0.5294, 0.1199, 0.6186], ["O", 0.915, 0.4575, 0.65], ["O", 0.2807, 0.6058, 0.8427], ["O", 0.6281, 0.6445, 0.6344], ["Sn", 0.0821, 0.3349, 0.8227], ["Sn", 0.2446, 0.5284, 0.4831], ["O", 0.9203, 0.9474, 0.692], ["O", 0.7454, 0.4031, 0.8835], ["Sn", 0.9021, 0.5102, 0.5964], ["O", 0.5005, 0.7677, 0.6769], ["O", 0.2784, 0.8181, 0.7243], ["O", 0.2956, 0.4183, 0.8906], ["O", 0.1948, 0.7543, 0.7931], ["O", 0.4008, 0.298, 0.5256], ["O", 0.6934, 0.2935, 0.821], ["O", 0.5087, 0.1959, 0.9613], ["O", 0.0651, 0.8655, 0.7439], ["Sn", 0.4749, 0.6841, 0.4963], ["O", 0.4742, 0.8505, 0.505], ["O", 0.9483, 0.4117, 0.7244], ["Sn", 0.1906, 0.1317, 0.7727], ["Si", 0.7943, 0.3386, 0.7943], ["O", 0.136, 0.9621, 0.4743], ["Sn", 0.1387, 0.6756, 0.9286], ["Si", 0.4857, 0.2593, 0.7782], ["O", 0.4178, 0.9893, 0.6704], ["O", 0.3955, 0.6939, 0.5906], ["O", 0.2967, 0.7453, 0.9098], ["Si", 0.1943, 0.8549, 0.759], ["O", 0.2497, 0.3508, 0.4719], ["O", 0.9509, 0.4292, 0.4641], ["O", 0.0158, 0.4081, 0.5759], ["O", 0.87, 0.929, 0.9063], ["Si", 0.9638, 0.956, 0.7367], ["O", 0.6648, 0.0337, 0.9655], ["Si", 0.637, 0.6896, 0.9464], ["Si", 0.9251, 0.0396, 0.8841], ["O", 0.7348, 0.486, 0.4561], ["O", 0.6881, 0.8909, 0.4981], ["O", 0.7456, 0.467, 0.5897], ["O", 0.3246, 0.5676, 0.6688], ["O", 0.0992, 0.2808, 0.7666], ["O", 0.5131, 0.3781, 0.4656], ["Sn", 0.4278, 0.8762, 0.7108], ["O", 0.6043, 0.1273, 0.8982], ["O", 0.6536, 0.6254, 0.9871], ["Sn", 0.2654, 0.7891, 0.8519], ["O", 0.1875, 0.5045, 0.9569], ["O", 0.3729, 0.3618, 0.9786], ["O", 0.81, 0.4064, 0.5236], ["Si", 0.0207, 0.7485, 0.6167], ["O", 0.4858, 0.9366, 0.9007], ["Sn", 0.6932, 0.1869, 0.7187], ["O", 0.0305, 0.333, 0.8773], ["Sn", 0.6475, 0.1007, 0.5797], ["O", 0.9698, 0.7188, 0.6595], ["O", 0.1886, 0.3133, 0.5449], ["O", 0.0669, 0.5473, 0.899], ["Sn", 0.8409, 0.816, 0.6715], ["Si", 0.8488, 0.904, 0.5888], ["O", 0.8969, 0.9051, 0.4696], ["Si", 0.8608, 0.8378, 0.9407], ["Si", 0.5007, 0.0968, 0.6639], ["Si", 0.3342, 0.4758, 0.8498], ["O", 0.8546, 0.1543, 0.8923], ["O", 0.4686, 0.2596, 0.8242], ["O", 0.4035, 0.5174, 0.5098], ["O", 0.2371, 0.9721, 0.7782], ["Si", 0.5796, 0.9139, 0.5258], ["O", 0.3853, 0.1398, 0.8897], ["O", 0.8002, 0.0344, 0.5913], ["O", 0.5842, 0.6511, 0.5382], ["O", 0.5718, 0.0507, 0.5328], ["O", 0.9595, 0.6605, 0.5865], ["O", 0.8529, 0.9278, 0.7618], ["O", 0.1117, 0.1175, 0.9867], ["O", 0.3606, 0.2212, 0.7592], ["Si", 0.497, 0.0583, 0.8799], ["O", 0.751, 0.4552, 0.7732], ["O", 0.871, 0.8928, 0.9839], ["O", 0.5745, 0.5805, 0.7082], ["O", 0.7385, 0.7774, 0.9369], ["O", 0.4145, 0.7814, 0.826], ["O", 0.2601, 0.9942, 0.9415], ["O", 0.9684, 0.7501, 0.9433], ["O", 0.2924, 0.364, 0.7025], ["O", 0.3525, 0.0011, 0.4508], ["Sn", 0.213, 0.0844, 0.8911], ["O", 0.5229, 0.9066, 0.7548], ["Si", 0.7604, 0.5263, 0.9053], ["Si", 0.8238, 0.3947, 0.4766], ["O", 0.8418, 0.6052, 0.8801], ["Si", 0.6332, 0.1499, 0.9442], ["O", 0.6222, 0.0741, 0.685], ["O", 0.8114, 0.4762, 0.9466], ["Si", 0.0064, 0.4217, 0.6824], ["O", 0.4317, 0.2035, 0.6836], ["O", 0.1437, 0.5845, 0.4404], ["O", 0.8492, 0.1733, 0.692], ["O", 0.2222, 0.1462, 0.7146], ["O", 0.1692, 0.1783, 0.8295], ["O", 0.9781, 0.8784, 0.6056], ["O", 0.5166, 0.7545, 0.9531], ["O", 0.7819, 0.27, 0.4669], ["O", 0.7106, 0.2516, 0.5714], ["O", 0.6699, 0.3366, 0.6953], ["Sn", 0.1997, 0.5784, 0.7916], ["Sn", 0.837, 0.8753, 0.8154], ["O", 0.0184, 0.0816, 0.7469], ["O", 0.2488, 0.4176, 0.8155], ["O", 0.9114, 0.0059, 0.8386], ["O", 0.5939, 0.8727, 0.5716], ["Si", 0.7108, 0.3797, 0.5549], ["Si", 0.2733, 0.2686, 0.5119], ["Sn", 0.3801, 0.8699, 0.9374], ["Sn", 0.8524, 0.3007, 0.9186], ["Sn", 0.9082, 0.2183, 0.6375], ["Si", 0.8176, 0.843, 0.5003], ["O", 0.159, 0.7318, 0.9803], ["O", 0.3823, 0.8857, 0.9935], ["O", 0.1561, 0.7354, 0.6164], ["O", 0.8111, 0.2351, 0.7611], ["Sn", 0.56, 0.7162, 0.5892], ["O", 0.5286, 0.3541, 0.9073], ["Sn", 0.3873, 0.2873, 0.9246], ["O", 0.5867, 0.4108, 0.5386], ["Sn", 0.6324, 0.4496, 0.7338], ["Sn", 0.5277, 0.8896, 0.8109], ["O", 0.4675, 0.4843, 0.8424]]}, "definitions": "The barrier for holes is the channel's valence edge less the insulator's, and that for electrons is the insulator's conduction edge less the channel's. By our own rule, the glass's valence edge passes over one filled level for every 20 anions, which in oxides usually puts it 0.2 to 0.7 eV under the highest, and with nitrogen can put it further. Its conduction edge passes over up to as many empty levels that are spread over fewer than ten atoms.", "notes_on_the_results": {"why_null": "Most of this design's stacks have no gap, so charge can cross their interfaces and pin the line-up. The mean barriers are left null, as are those of each stack with no gap."}, "run_times": ["r²SCAN and HSE06 on the channel's crystal in our DFT code (8 atoms): 91 s on 16 vCPUs (AMD EPYC).", "melt, quench and vibrations of the glass with PET-MAD, 6 runs (114 atoms): 2,376 to 2,597 s each on 4 vCPUs (AMD EPYC).", "r²SCAN relaxation of the glass in our DFT code, 6 runs (114 atoms): 171 to 1,532 s each on 16 vCPUs (AMD EPYC, Intel Xeon).", "levels of the glass in our DFT code, once with HSE06 and twice with dielectric-dependent PBE0, 6 runs (114 atoms): 334 to 746 s each on 16 vCPUs (AMD EPYC, Intel Xeon).", "melt and quench of the insulator on the channel with PET-MAD, 10 runs (256 atoms): 455 to 1,346 s each on 16 vCPUs (AMD EPYC, Intel Xeon).", "r²SCAN relaxation of the stack in our DFT code, 10 runs (256 atoms): 299 to 738 s each on 16 vCPUs (AMD EPYC, Intel Xeon)."]}